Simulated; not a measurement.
{"formula": "Mn5Ge3", "space_group": "P6_3/mcm", "property": "relaxed structure and formation energy", "method": {"name": "r²SCAN", "program": "dft", "known_error": "On magnetic metals in our tests, it missed measured formation enthalpies by 0.08 eV per atom and volumes by 2% on average."}, "notes": ["A learned potential took the relaxation's first steps, and DFT finished it. No distortion of lower symmetry was looked for, except any that an order of spins or orbitals brings, so the crystal may be unstable against one.", "The hull is built from a list of measured and predicted phases of these elements, in the same method. Most of those were relaxed by a learned potential and then loosely by DFT, which in a few left the potential's cell as it was.", "In our tests the cohesive energies of 22 transition metals missed by 0.4 eV per atom on average, and a compound carries its elements' errors in proportion.", "The states at the Fermi level are averaged over about 0.1 eV.", "A label such as Mn1 counts that element's sites, in the structure's order.", "The formation energy is relative to antiferromagnetic δ-Mn (lower in r²SCAN than its usual form) and diamond Ge.", "r²SCAN can give a metal moments that are too large, or that the real one lacks, and can choose the wrong order.", "r²SCAN's large moments on Mn made several metals' volumes over 5% too large in our tests."], "structure": {"cell": {"a": 7.19, "c": 5.002}, "sites": [["Mn", "4d", "1/3", "2/3", 0], ["Mn", "6g", 0.2414, 0, 0.25], ["Ge", "6g", 0.6052, 0, 0.25]], "relaxed_in": "r²SCAN", "before_relaxation": {"source": "a calculated one from the Materials Project", "space_group": "P6_3/mcm", "cell": {"a": 7.2, "c": 4.998}, "sites": [["Mn", "4d", "1/3", "2/3", 0], ["Mn", "6g", 0.2414, 0, 0.25], ["Ge", "6g", 0.6056, 0, 0.25]]}}, "values": {"formation_energy_eV_per_atom": -0.193, "energy_above_hull_meV_per_atom": 0, "cohesive_energy_eV_per_atom": 3.67, "band_gap_eV": 0.0, "states_at_fermi_level_per_eV_per_atom": 0.41, "unenhanced_sommerfeld_coefficient_mJ_per_K2_per_mol_of_atoms": 0.97, "density_g_per_cm3": 7.31, "volume_Å3_per_atom": 13.99, "magnetic_order": "ferromagnetic", "kind_of_order_is_decided_in_this_method": true, "net_moment_μB_per_formula_unit": 15.35, "dimensions_of_bonding": 3, "is_polar": false, "nearest_neighbours_Å": {"Mn–Ge": 2.48, "Mn–Mn": 2.5}, "neighbours": {"Mn1": "8 Mn (2 at 2.50 and 6 at 3.05 Å) and 6 Ge at 2.54 Å", "Mn2": "5 Ge (2 at 2.48, 1 at 2.62 and 2 at 2.73 Å) and 10 Mn (2 at 3.01, 4 at 3.04 and 4 at 3.05 Å)", "Ge": "9 Mn at 2.48 to 2.73 Å and 2 Ge at 2.92 Å"}, "lowest_mixture_of_other_formulas": [{"formula": "Mn2Ge", "space_group": "Pnma", "share_of_atoms": 0.525, "formation_energy_eV_per_atom": -0.168, "structure_is_by_analogy": true}, {"formula": "Mn11Ge8", "space_group": "Pnma", "share_of_atoms": 0.475, "formation_energy_eV_per_atom": -0.152, "structure_is_from": "the Materials Project"}], "energy_above_that_mixture_meV_per_atom": -32}, "measured": ["The measured magnetic order is ferromagnetic, at 2 K, by magnetisation measurements, on a single crystal (Lin et al., arXiv:2203.12778, 2022).", "The measured net moment is 13 μB per formula unit, on a bulk sample (quoted by Sürgers et al., arXiv:1406.1442, 2014).", "The measured ordered moment of its Mn atoms is about 3.32 μB, the larger of two Mn sites, at 5 K, by neutron diffraction, on a powder (Li et al., arXiv:2408.00363, 2024).", "The measured Curie temperature is about 297 K, from the magnetisation's steepest fall, on a single crystal (Lin et al., arXiv:2203.12778, 2022).", "The measured direction of the moments is along c, at 2 K, by magnetometry, on a single crystal (Low et al., arXiv:2504.05252, 2025).", "The measured magnetocrystalline anisotropy constant is 0.4 MJ/m³, at 50 K, from the approach to saturation, on a powder (Tosun et al., Nanomaterials, 2018).", "The measured melting point is 1239 K (assessed by the Alloy Phase Diagram Program).", "The measured anomalous Hall conductivity is 965 S/cm, in size, magnetised along c, by Hall measurements, on a single crystal (Low et al., arXiv:2504.05252, 2025).", "The measured anomalous Hall conductivity is 233 S/cm, in size, magnetised in the basal plane, by Hall measurements, on a single crystal (Low et al., arXiv:2504.05252, 2025).", "A real order can be non-collinear, or repeat over a longer distance than any of the few arrangements that are calculated.", "A measured moment includes the orbital part, which a calculation without spin–orbit coupling leaves out.", "An ordered moment that is measured by neutrons includes the orbital part, and in an antiferromagnet is lowered by zero-point fluctuations of the spins, while a calculated one is the spin within a sphere.", "Measured: band gap 0 eV (metallic, no gap).", "Measured: saturation moment per atom 1.56 μB (Mn5Si3 type).", "Measured: saturation moment per atom 1.56 μB (hexagonal Mn5Si3 (D8_8) type, earlier measurement)."], "notes_on_the_results": {"notes": ["Another structure of this formula, one built by analogy with a form of V₅Ge₃, in space group I4/mcm, lies 22 meV per atom above the crystal.", "The relaxed crystal is itself among the listed phases, one from the Materials Project, and the Materials Project or the COD lists a sample in its space group."]}, "run_times": {"relaxation_and_ground_state": ["r²SCAN single point (16 atoms, 80 k-points, spin-polarised): 31 s on 4 vCPUs (AMD EPYC).", "r²SCAN single point, 13 runs (spin-polarised): from 16 s (16 atoms, 288 k-points, light settings) to 3.1 min (32 atoms, 240 k-points) on 16 vCPUs, summing to 14 min.", "r²SCAN relaxation, 4 runs (spin-polarised): from 61 s (16 atoms, 175 k-points, 3 steps) to 4.5 min (16 atoms, 216 k-points, 9 steps) on 16 vCPUs (AMD EPYC), summing to 8.9 min.", "r²SCAN single point with band energies (16 atoms, 480 k-points, bands at 104 k-points, spin-polarised): 39 s on 16 vCPUs (AMD EPYC).", "Together these used 6.2 vCPU-hours."]}}